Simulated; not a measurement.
{"formula": "Fe2MnAl", "space_group": "P4/mmm", "property": "magnetocrystalline anisotropy and orbital moments", "method": {"name": "r²SCAN with spin–orbit coupling, in the projected form, by second variation, summed by tetrahedra, without the spins' canting", "program": "dft", "known_error": "On 20 ferromagnetic metals in our tests, given their measured structures and orders, it had the measured easy direction for 16 and the anisotropy constant within a factor of two for 10, but another order can reverse its sign. r²SCAN has no unique form for spins that can tilt. On 60 random magnets with small cells, in the DFT code but with smearing, older PAW data and coarser k-meshes, the spin–orbit part in its multicollinear form, which we trust less, differed from the projected form's by a median of 21%, and had the other sign for 6."}, "notes": ["The anisotropy is for 0 K, and includes the dipolar energy. We haven't tested the orbital moments against measurements.", "The remaining notes are on the crystal's structure and ground state.", "r²SCAN puts the magnetic metals Cr, Fe and Co too low in energy beside many of their compounds, so one that has been made can seem unstable, most of all where that element is among its competing phases.", "r²SCAN can give a metal moments that are too large, or that the real one lacks, and can choose the wrong order."], "caution": "The crystal's structure or ground state is in some doubt; see the notes after the results.", "values": {"anisotropy_constant_MJ_per_m3": -0.47, "anisotropy_energy_meV_per_magnetic_atom": -0.049, "easy_plane_at_right_angles_to": "c", "direction_is_clear_of_the_k_point_error": true, "field_that_turns_it_out_of_the_plane_T": 0.63, "spin_magnetisation_T": 1.86, "orbital_moments_μB": {"spins along c": {"Fe": 0.047, "Mn": 0.014}, "spins along a": {"Fe": 0.049, "Mn": 0.017}}}, "measured": ["Measured on AlFe2Mn (Fm-3m): saturation moment per atom 0.295 μB (spontaneous magnetisation).", "Measured on Fe2MnAl (L2_1, Fm-3m): saturation moment per atom 0.395 μB."], "structure": {"cell": {"a": 3.583, "c": 3.929}, "sites": [["Fe", "2e", 0, 0.5, 0.5], ["Mn", "1a", 0, 0, 0], ["Al", "1c", 0.5, 0.5, 0]], "relaxed_in": "r²SCAN", "starting_structure": "a calculated one from the Open Quantum Materials Database"}, "ground_state": {"method": "r²SCAN", "program": "dft", "energy_above_hull_meV_per_atom": 37, "magnetic_order": "ferromagnetic"}, "notes_on_the_results": {"notes": ["Spin–orbit coupling is added to the collinear state by second variation. In r²SCAN the spin moments within atomic spheres are Fe 2.64, Mn 3.12, Al −0.15 μB. The magnetic atoms are taken to be those of Fe and Mn.", "The spins lie in the plane at right angles to c. Along c they cost 0.049 meV per magnetic atom more, so K = −0.47 MJ/m³, to within about 0.02 from the k-points and how they are summed.", "In meV per magnetic atom, the energy along a less that along c is made of −0.052 from spin–orbit coupling in second variation with smearing, −0.001 from removing the smearing and +0.004 from the dipolar fields between the atoms (without a sample's shape). Half the change in each element's spin–orbit energy is Fe +0.006, Mn −0.053, Al −0.003. That splits what two elements cause together equally between them, and would add up to the first part if second order were exact.", "Orbital moments are means over a site's atoms, projected on orthogonalised (Löwdin) atomic orbitals, in second variation, and positive where parallel to the atom's spin.", "As a magnet it has no easy axis, and so no magnetic hardness.", "The dipolar part is summed over the spin density of the run without spin–orbit coupling. It leaves out each atom's field on itself, taking an atom to be all the points that lie nearest to it.", "In its projected form, r²SCAN sees the spin density only along the direction that is being tested, so a tilt of the spins away from that direction has no exchange field. Symmetry lets the spins cant when they lie along some of these directions. The projected form leaves out the energy of that canting, which can exceed the whole anisotropy, and reverse its sign.", "The finest k-mesh has 6,912 points. The directions' energies are summed on it by tetrahedra, which have no smearing but converge more slowly with the k-mesh. The density, the spin and orbital moments and the elements' shares have a Gaussian smearing of 0.1 eV. The PAW data and the cutoff, of 561 eV, are the defaults of the DFT code.", "The remaining notes are on the crystal's structure and ground state.", "Another structure of this formula, one from the Materials Project in space group F-43m, lies 23 meV per atom below the crystal."]}, "run_times": {"this_property": ["r²SCAN single point (4 atoms, 864 k-points, spin-polarised): 8 s on 4 vCPUs (Intel Xeon).", "NumPy and SciPy, dipolar sum over the spin density: 1 s on 4 vCPUs (Intel Xeon).", "r²SCAN single point with force-theorem magnetic anisotropy, continued from the converged state (4 atoms, 864 k-points, 6,912-point k-mesh for the non-self-consistent bands, spin-polarised): 66 s on 4 vCPUs (Intel Xeon).", "Together these used 5.0 vCPU-minutes."]}}